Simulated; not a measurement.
{"formula": "K3Y3PaS8", "space_group": "R-3m", "property": "orbital make-up of the electronic states", "method": {"name": "r²SCAN+rVV10, with Löwdin's projections of the states", "program": "our DFT code", "known_error": "In our tests on 61 crystals, our DFT code and VASP agreed within 0.05 eV on a centre and 1 point on a share nine times in ten, but another choice of orbitals often changes a share by 10 to 60% of itself, and typically moves a centre by 0.1 eV, or by 0.3 for an early metal's d and 0.7 for a metal's p."}, "notes": ["Our DFT code projects the states on free atoms' orbitals, made orthogonal by Löwdin's method, and our own script averages over energy, so counts and shares are approximate.", "A shell's centre is the mean energy of the middle 80% of its filled states, over all its element's atoms, and its marks are the means around their 10% and 90% points. Its count includes its share of the bonds, so a formally empty shell has one too.", "Energies are from the valence-band top, and states are counted down to −12 eV, or −17 for K 3p, Y 4d, Pa 6d and S 3p. A shell may have gaps between its marks, so its centre is a mean and needn't be a level. Weight in a distant band can pull a mark far out, and the centre too.", "In reality the 5f states of Pa are much changed by spin–orbit coupling and by correlation, which are left out, so their figures are only a rough guide.", "The shares of the highest filled and the lowest empty state are means over any states that are degenerate with them. Those within 0.3 eV can differ, since a flatter band nearby can outweigh that state.", "The rest of the states lies in shells that aren't named, such as most elements' outer s, or in no orbital, as between the atoms. Most metals' empty p shells aren't projected on, so their neighbours' counts and shares take in part of that weight.", "The d shells of Y and Pa are wide enough to take in part of the neighbours' states, so their weight in the filled states can be too high.", "The remaining notes are on the crystal's structure and ground state.", "Few compounds of Pa have been made, so a missing competing phase is likelier than usual.", "A partly filled 5f shell has several states in r²SCAN, and a calculation can end in one that is up to 0.1 eV per atom above the lowest, with another gap and another ranking of the magnetic orders.", "r²SCAN puts the filled 5f levels of protactinium too high and the empty ones too low, so the real gap may be much wider than r²SCAN's.", "With spin–orbit coupling a gap in r²SCAN+rVV10 is usually too narrow, so it needn't be nearer the real one than the gap without.", "r²SCAN+rVV10 can choose the wrong magnetic order, or give one to a crystal that really has none."], "caution": "The crystal's structure or ground state is in some doubt; see the notes after the results.", "values": {"filled_shells": {"K 3p": {"electrons_per_atom": 6.0, "centre_eV": -14.81, "lower_mark_eV": -15.0, "upper_mark_eV": -14.5}, "Y 4d": {"electrons_per_atom": 1.7, "centre_eV": null, "lower_mark_eV": null, "upper_mark_eV": -3.2}, "Pa 6d": {"electrons_per_atom": 2.4, "centre_eV": null, "lower_mark_eV": null, "upper_mark_eV": -3.5}, "Pa 5f": {"electrons_per_atom": 1.8, "centre_eV": -1.33, "lower_mark_eV": -3.6, "upper_mark_eV": 0.0}, "S 3p": {"electrons_per_atom": 4.8, "centre_eV": -3.56, "lower_mark_eV": -4.6, "upper_mark_eV": -2.6}}, "shares_within_0.3_eV_of_the_valence_band_top_percent": {"Pa 5f": 95, "Y 4d": 2, "S 3p": 1, "the rest": 1}, "shares_within_0.3_eV_of_the_conduction_band_bottom_percent": {"Y 4d": 37, "Pa 5f": 35, "Pa 6d": 11, "S 3p": 7, "the rest": 9}, "shares_of_the_highest_filled_state_percent": {"Pa 5f": 99, "the rest": 1}, "shares_of_the_lowest_empty_state_percent": {"Y 4d": 48, "Pa 6d": 28, "S 3p": 10, "the rest": 14}, "other_spins_edge_below_the_valence_band_top_eV": 2.29, "other_spins_edge_above_the_conduction_band_bottom_eV": 0.09, "top_and_bottom_have_opposite_spins": false}, "structure": {"cell": {"a": 8.042, "c": 22.028}, "sites": [["K", "9d", 0.5, 0, 0.5], ["Y", "9e", 0.5, 0, 0], ["Pa", "3a", 0, 0, 0], ["S", "6c", 0, 0, 0.2659], ["S", "18h", 0.1659, 0.8341, 0.0669]], "relaxed_in": "r²SCAN+rVV10", "starting_structure": "a calculated one from the Alexandria database"}, "ground_state": {"method": "r²SCAN+rVV10", "program": "our DFT code", "energy_above_hull_meV_per_atom": 21, "magnetic_order": "ferromagnetic", "kind_of_order_is_decided_in_this_method": false}, "notes_on_the_results": {"notes": ["Part of Y 4d lies far down, among the s bands, which pull its lower mark down to −13.1 eV, and can pull its centre too, which comes out at −4.83 eV, so neither is given as a value.", "Part of Pa 6d lies far down, among the s bands, which pull its lower mark down to −13.4 eV, and can pull its centre too, which comes out at −5.75 eV, so neither is given as a value.", "The highest energy at which K 3p holds most of the states is −14.67 eV, and the next band begins 0.70 eV above that.", "The remaining notes are on the crystal's structure and ground state.", "The ground state's moments on protactinium are the spins alone, without the orbital moments that spin–orbit coupling brings. The real moments on protactinium, and their order, may be quite different, or they may vanish.", "The magnetic order is undecided, since the lowest states are too close to rank with confidence. The spins lie 8.0 Å or more apart and hardly couple, so they would be paramagnetic at all but the lowest temperatures.", "The gap depends on the order: in r²SCAN+rVV10 and on the same k-points, another state, with opposed spins and no net moment, has a gap that is 0.06 eV wider."]}, "run_times": {"this_property": ["Our DFT code, r²SCAN+rVV10 single point with density of states (15 atoms, 5×5×5 k-mesh, 9×9×9 k-mesh for the density of states, spin-polarised): 60 s on 16 vCPUs (Intel Xeon)."]}}